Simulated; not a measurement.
{"material": "amorphous SiO₂/largely crystalline HfO₂ with an oxide layer of 50% Ga and 50% Po", "family": "dipole layers between amorphous silica and largely crystalline hafnia", "design": {"dopant": "Ga", "codopant": "Po", "share": 50}, "added_cations_1e14_per_cm2": {"Ga": 3.63, "Po": 3.63}, "method": "Learned potentials made this structure. NEP89 quenched the two films, and PET-MAD relaxed them, and then, with every mass set to 25 u, melted the middle of the stack at 5000 K, held it at 3200 K for 4.5 ps, cooled it to 1400 K in 9 ps and then to 100 K, and relaxed it. r²SCAN at 500 eV (PAW, Γ point, dipole correction) then relaxed it for up to 12 steps, towards 0.12 eV/Å. Atoms tagged 0 stayed where the potentials put them, and those tagged 2 moved as one body. The undoped stacks' and crystalline oxides' values were calculated beforehand in the DFT code, with the same PAW files. A threshold shift is the vacuum step of a blank, which is the same stack with a layer of HfO₂, less this stack's.", "check_against_measurements": "This method missed its check: for six elements, differences between mean shifts were 0.32 V off, where 0.25 was allowed and predicting no change gives 0.44. That supports a large change's direction, and not its size. The other quantities are unchecked. No measured shift was compared for Ga. No measured shift was compared for Po.", "limits": "There is no silicon channel, gate metal or fixed charge, and the layer was put at the interface by hand. The potentials have no explicit long-range electrostatics. PET-MAD's energies favour large dipoles more than r²SCAN's do, so it probably exaggerates differences between layers. The slab's free faces can set its gap. The melt's height is fixed by an assumed volume for each oxide, which the added thickness mostly repeats.", "note": "This is one small glass. Its step scatters from glass to glass by 0.6 to 1.2 V, depending on the layer, so only the mean of many is a prediction. A state's shares are as the DFT code divides it among the atoms, and another division would give other shares.", "zero_of_the_shifts": "The blank only adds HfO₂ to HfO₂, which should shift nothing, yet its vacuum step lies 0.26 ± 0.05 V from that of the stack with no layer, for an unknown cause. So the zero of these shifts is unsure by about that much, and those from the blank were mostly more negative than the measured ones.", "threshold_shift_of_all_cells_V": {"mean": -0.516, "standard_error": 0.066, "cells": 127, "mean_from_the_stack_with_no_layer": -0.252}, "r2SCAN": {"vacuum_step_hafnia_less_silica_eV": -1.337, "slab_gap_eV": 3.132, "highest_filled_state_shares": {"O": 0.95, "Si": 0.0, "Hf": 0.05, "Po": 0.0, "Ga": 0.0}, "lowest_empty_state_shares": {"O": 0.47, "Si": 0.01, "Hf": 0.05, "Po": 0.46, "Ga": 0.01}, "threshold_shift_V": -0.124, "largest_force_left_eV_per_angstrom": 0.044, "dopants": {"Ga": {"effective_coordination_number": 4.32, "oxygen_bond_angstrom": 1.893, "share_of_its_oxygens_on_Si": 0.24, "share_of_its_oxygens_on_Hf": 0.65}, "Po": {"effective_coordination_number": 3.92, "oxygen_bond_angstrom": 2.109, "share_of_its_oxygens_on_Si": 0.19, "share_of_its_oxygens_on_Hf": 0.62}}, "Si_O_Si_bridges": 45, "oxygens_on_one_Si": 7, "O_O_bonds": 0}, "structure_from_the_learned_potentials": {"cell_angstrom": [10.5, 10.5, 29.0], "elements": "O Si O O O O O O O O O O O Si Si Si O O Si Si O O O O Si Si O Si Si O Si O Si O O O O Si O Si Si O O O Si O O O O O Si O O O O O O O Si O Si O Si O O Si Si Si Si O O O Hf O O Hf Hf O O O O O O O O O O O O Hf O O O Hf O Hf O O O O O O Hf O Hf O O Hf Hf Hf O O Hf O O O Hf Hf O O O O Hf O Hf Hf O Hf O Hf O Hf O O Hf Hf O O O Hf O O O Hf O O O O O O O O Po O O O O O Ga Ga Ga O Po Ga Po Po", "tags": "0110011100010000110011011111000110010011100000101001011000011110001100111112112222211121222111121121222111221121222211221121212211222112221112121111111111111111111111", "positions_angstrom": [[9.02, 7.674, 6.033], [8.891, 5.56, 13.509], [3.361, 7.447, 10.741], [6.569, 7.898, 8.643], [5.704, 0.952, 7.685], [1.933, 4.845, 15.164], [9.288, 6.701, 12.439], [2.392, 1.554, 9.959], [7.184, 9.766, 6.095], [5.627, 4.313, 5.467], [6.888, 3.154, 7.352], [9.364, 4.181, 12.788], [9.786, 10.264, 5.992], [10.114, 6.482, 6.371], [3.222, 9.884, 6.313], [6.782, 3.162, 5.723], [2.322, 8.99, 13.872], [8.216, 2.568, 11.081], [4.653, 4.762, 6.733], [9.652, 3.538, 6.008], [5.422, 5.942, 10.152], [0.735, 7.286, 10.574], [3.261, 10.345, 7.865], [5.898, 2.78, 9.73], [5.701, 5.004, 13.39], [2.082, 7.812, 9.785], [1.909, 9.441, 9.721], [9.951, 7.787, 11.438], [9.175, 4.836, 8.629], [6.327, 1.685, 5.233], [5.993, 0.391, 6.161], [6.985, 10.118, 10.044], [0.995, 9.836, 13.302], [0.166, 2.249, 5.866], [3.303, 5.57, 6.308], [0.462, 2.628, 11.476], [5.41, 5.811, 7.698], [2.508, 6.942, 6.725], [4.444, 10.105, 12.015], [4.464, 2.252, 13.002], [7.73, 8.866, 9.34], [2.224, 7.022, 8.318], [3.272, 8.268, 6.233], [9.987, 6.098, 7.963], [8.67, 9.215, 6.524], [1.891, 0.118, 5.692], [8.724, 8.21, 10.468], [4.352, 3.371, 7.569], [5.817, 1.84, 12.123], [10.084, 5.055, 5.561], [0.534, 0.724, 6.395], [9.77, 4.438, 10.08], [1.067, 7.062, 6.014], [7.325, 3.61, 15.717], [4.861, 3.616, 13.731], [8.748, 9.251, 8.145], [8.274, 3.358, 5.152], [9.363, 3.619, 7.591], [5.638, 2.512, 8.158], [3.116, 2.619, 12.135], [6.623, 2.955, 11.182], [6.462, 4.335, 11.974], [9.568, 3.457, 11.351], [4.597, 10.316, 5.593], [0.81, 0.624, 8.025], [6.348, 6.304, 8.898], [1.867, 1.828, 11.472], [4.795, 6.9, 11.282], [2.168, 0.381, 8.915], [7.698, 5.417, 8.893], [0.031, 2.706, 15.934], [4.694, 6.092, 12.676], [7.154, 7.194, 18.544], [0.211, 8.199, 16.148], [7.276, 5.573, 13.94], [1.971, 0.812, 23.416], [4.134, 1.274, 16.996], [2.279, 9.032, 18.027], [3.72, 7.21, 23.848], [3.72, 10.018, 23.788], [7.218, 10.019, 23.796], [7.222, 1.961, 23.846], [3.72, 4.768, 23.793], [7.217, 8.698, 20.193], [5.364, 6.541, 19.457], [6.976, 5.138, 17.985], [8.96, 4.815, 21.84], [3.752, 8.817, 20.177], [8.969, 7.536, 22.032], [8.969, 0.814, 23.418], [5.469, 10.063, 21.834], [5.512, 8.749, 18.041], [2.592, 7.066, 16.427], [5.552, 10.03, 19.659], [6.943, 7.214, 16.458], [1.97, 6.062, 23.42], [7.114, 3.711, 20.232], [8.855, 6.392, 19.275], [8.959, 10.063, 21.834], [0.221, 9.202, 20.146], [7.218, 4.77, 23.801], [5.469, 4.814, 21.839], [5.471, 0.813, 23.42], [2.04, 0.989, 16.566], [5.434, 4.5, 19.307], [5.611, 8.932, 14.089], [3.72, 1.958, 23.846], [0.221, 3.399, 22.32], [0.33, 2.213, 17.915], [2.034, 4.602, 19.645], [1.968, 4.81, 21.838], [7.206, 0.631, 19.285], [3.722, 8.648, 22.317], [1.971, 2.284, 22.028], [5.47, 7.535, 22.035], [1.968, 10.059, 21.833], [3.62, 7.352, 18.467], [8.856, 4.533, 19.708], [0.218, 10.018, 23.786], [0.221, 7.21, 23.846], [4.029, 0.625, 18.879], [0.215, 3.828, 20.236], [0.221, 8.647, 22.316], [1.364, 1.366, 19.365], [7.22, 3.404, 22.323], [2.014, 10.076, 19.717], [7.222, 7.212, 23.848], [3.721, 3.399, 22.32], [2.134, 6.526, 19.417], [6.217, 9.117, 15.966], [0.222, 1.959, 23.845], [8.969, 6.065, 23.423], [5.472, 2.286, 22.034], [7.988, 9.779, 15.458], [1.957, 9.352, 16.05], [5.471, 6.064, 23.424], [8.97, 2.287, 22.032], [0.219, 4.769, 23.791], [1.351, 4.006, 17.883], [8.86, 9.922, 19.544], [3.736, 3.674, 20.143], [1.97, 7.533, 22.03], [4.018, 1.205, 14.158], [7.22, 8.653, 22.32], [5.927, 0.679, 16.375], [9.078, 3.117, 18.278], [6.024, 7.955, 11.437], [0.514, 10.404, 14.744], [5.17, 5.497, 15.131], [3.968, 5.296, 17.851], [5.546, 2.785, 17.897], [9.656, 5.793, 14.918], [6.426, 9.815, 12.072], [10.434, 9.004, 12.424], [9.797, 0.338, 17.791], [3.95, 9.748, 15.921], [8.495, 8.7, 18.017], [1.589, 0.515, 12.362], [4.001, 9.836, 13.834], [9.369, 9.456, 16.526], [3.662, 4.965, 16.049], [3.437, 3.054, 16.173], [0.66, 6.065, 16.385], [6.811, 5.378, 16.045], [1.747, 2.554, 14.978], [7.367, 2.163, 17.103]]}, "structure_after_r2SCAN": {"cell_angstrom": [10.5, 10.5, 29.0], "elements": "O Si O O O O O O O O O O O Si Si Si O O Si Si O O O O Si Si O Si Si O Si O Si O O O O Si O Si Si O O O Si O O O O O Si O O O O O O O Si O Si O Si O O Si Si Si Si O O O Hf O O Hf Hf O O O O O O O O O O O O Hf O O O Hf O Hf O O O O O O Hf O Hf O O Hf Hf Hf O O Hf O O O Hf Hf O O O O Hf O Hf Hf O Hf O Hf O Hf O O Hf Hf O O O Hf O O O Hf O O O O O O O O Po O O O O O Ga Ga Ga O Po Ga Po Po", "tags": "0110011100010000110011011111000110010011100000101001011000011110001100111112112222211121222111121121222111221121222211221121212211222112221112121111111111111111111111", "positions_angstrom": [[9.02, 7.674, 6.033], [8.863, 5.594, 13.481], [3.333, 7.463, 10.718], [6.569, 7.898, 8.643], [5.704, 0.952, 7.685], [1.872, 4.977, 15.032], [9.32, 6.718, 12.422], [2.386, 1.59, 9.918], [7.184, 9.766, 6.095], [5.627, 4.313, 5.467], [6.888, 3.154, 7.352], [9.348, 4.202, 12.787], [9.786, 10.264, 5.992], [10.114, 6.482, 6.371], [3.222, 9.884, 6.313], [6.782, 3.162, 5.723], [2.242, 9.028, 13.78], [8.196, 2.584, 11.081], [4.653, 4.762, 6.733], [9.652, 3.538, 6.008], [5.412, 5.949, 10.144], [0.703, 7.304, 10.534], [3.261, 10.345, 7.865], [5.879, 2.782, 9.731], [5.661, 5.04, 13.348], [2.061, 7.824, 9.765], [1.901, 9.454, 9.723], [9.922, 7.805, 11.392], [9.175, 4.836, 8.629], [6.327, 1.685, 5.233], [5.993, 0.391, 6.161], [6.958, 10.138, 10.024], [0.935, 9.886, 13.206], [0.166, 2.249, 5.866], [3.303, 5.57, 6.308], [0.439, 2.652, 11.47], [5.41, 5.811, 7.698], [2.508, 6.942, 6.725], [4.392, 10.186, 11.941], [4.429, 2.295, 12.957], [7.708, 8.886, 9.325], [2.224, 7.022, 8.318], [3.272, 8.268, 6.233], [9.987, 6.098, 7.963], [8.67, 9.215, 6.524], [1.891, 0.118, 5.692], [8.665, 8.204, 10.464], [4.352, 3.371, 7.569], [5.797, 1.863, 12.124], [10.084, 5.055, 5.561], [0.534, 0.724, 6.395], [9.76, 4.456, 10.085], [1.067, 7.062, 6.014], [7.282, 3.692, 15.616], [4.815, 3.653, 13.696], [8.748, 9.251, 8.145], [8.274, 3.358, 5.152], [9.363, 3.619, 7.591], [5.638, 2.512, 8.158], [3.085, 2.674, 12.09], [6.604, 2.969, 11.175], [6.434, 4.353, 11.95], [9.543, 3.478, 11.351], [4.597, 10.316, 5.593], [0.81, 0.624, 8.025], [6.348, 6.304, 8.898], [1.85, 1.873, 11.416], [4.758, 6.912, 11.25], [2.168, 0.381, 8.915], [7.698, 5.417, 8.893], [-0.035, 2.829, 15.804], [4.626, 6.092, 12.628], [7.065, 7.319, 18.406], [0.119, 8.319, 16.128], [7.236, 5.649, 13.853], [1.849, 0.958, 23.262], [4.064, 1.374, 16.82], [2.187, 9.161, 17.908], [3.598, 7.357, 23.694], [3.598, 10.164, 23.635], [7.097, 10.166, 23.642], [7.1, 2.107, 23.693], [3.599, 4.915, 23.64], [7.112, 8.821, 20.035], [5.281, 6.658, 19.305], [6.929, 5.235, 17.874], [8.838, 4.961, 21.686], [3.646, 8.959, 20.026], [8.847, 7.682, 21.878], [8.848, 0.96, 23.265], [5.347, 10.209, 21.681], [5.404, 8.852, 17.904], [2.531, 7.193, 16.315], [5.441, 10.148, 19.52], [6.857, 7.3, 16.334], [1.849, 6.209, 23.267], [6.999, 3.838, 20.08], [8.8, 6.545, 19.097], [8.837, 10.21, 21.68], [0.104, 9.383, 19.969], [7.096, 4.917, 23.648], [5.347, 4.961, 21.685], [5.35, 0.96, 23.266], [1.96, 1.089, 16.402], [5.32, 4.618, 19.167], [5.539, 8.993, 14.001], [3.598, 2.105, 23.692], [0.099, 3.546, 22.166], [0.217, 2.361, 17.779], [1.914, 4.75, 19.524], [1.846, 4.957, 21.684], [7.088, 0.778, 19.179], [3.6, 8.795, 22.164], [1.849, 2.43, 21.875], [5.349, 7.682, 21.881], [1.846, 10.206, 21.679], [3.539, 7.486, 18.31], [8.731, 4.681, 19.555], [0.096, 10.164, 23.632], [0.099, 7.357, 23.692], [3.946, 0.735, 18.697], [0.094, 3.954, 20.067], [0.099, 8.794, 22.162], [1.321, 1.538, 19.179], [7.098, 3.55, 22.169], [1.914, 10.229, 19.57], [7.1, 7.358, 23.695], [3.599, 3.546, 22.166], [2.041, 6.658, 19.254], [6.168, 9.217, 15.86], [0.1, 2.106, 23.691], [8.847, 6.211, 23.27], [5.351, 2.432, 21.88], [7.913, 9.86, 15.236], [1.86, 9.429, 15.943], [5.35, 6.21, 23.27], [8.849, 2.434, 21.878], [0.097, 4.915, 23.638], [1.164, 4.259, 17.712], [8.732, 10.063, 19.385], [3.613, 3.816, 19.991], [1.848, 7.68, 21.877], [3.941, 1.261, 14.111], [7.098, 8.799, 22.166], [5.885, 0.767, 16.271], [8.955, 3.215, 18.164], [5.972, 7.974, 11.439], [0.425, 10.477, 14.623], [5.144, 5.555, 15.043], [3.875, 5.418, 17.704], [5.427, 2.917, 17.747], [9.565, 5.827, 14.924], [6.354, 9.833, 12.018], [10.374, 9.065, 12.331], [9.677, 0.511, 17.625], [3.872, 9.818, 15.816], [8.29, 8.909, 17.817], [1.582, 0.55, 12.286], [3.92, 9.88, 13.758], [9.284, 9.595, 16.342], [3.599, 5.073, 15.908], [3.311, 3.17, 16.069], [0.637, 6.124, 16.313], [6.803, 5.461, 15.936], [1.674, 2.653, 14.869], [7.266, 2.28, 17.024]]}, "run_times": ["melt and quench of 2 cells with the learned potential PET-MAD, 64 runs (166 atoms): 2,006 to 6,921 s each on 4 vCPUs (AMD EPYC, Intel Xeon).", "r²SCAN relaxation, 128 runs (166 atoms): 451 to 1,874 s each on 16 vCPUs (AMD EPYC, Intel Xeon).", "HSE06 single point, 4 runs (166 atoms): 658 to 1,834 s each on 16 vCPUs (AMD EPYC, Intel Xeon)."]}